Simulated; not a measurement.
{"formula": "La2Y3N4", "space_group": "C2/m", "property": "band gap", "method": {"name": "HSE06, without phonons or spin–orbit coupling", "program": "dft", "known_error": "In our tests HSE06 left no gap in two magnets that are measured to have one of about 1 eV or more."}, "notes": ["The calculation keeps the crystal's symmetry, so it could miss a gap that needs orbitals or charges to order, or atoms to pair.", "The remaining notes are on the crystal's structure and ground state.", "r²SCAN can give a metal moments that are too large, or that the real one lacks, and can choose the wrong order."], "caution": "The crystal's structure or ground state is in some doubt; see the notes after the results.", "structure": {"cell": {"a": 11.666, "b": 3.496, "c": 8.846, "beta": 116.46}, "sites": [["La", "4i", 0.4004, 0, 0.6104], ["Y", "2a", 0, 0, 0], ["Y", "4i", 0.2159, 0, 0.825], ["N", "4i", 0.1897, 0, 0.2809], ["N", "4i", 0.3923, 0, 0.0898]], "relaxed_in": "r²SCAN", "starting_structure": "a calculated one from the Alexandria database"}, "values": {"band_gap_eV": 0.0, "sizes_of_the_largest_moments_within_atomic_spheres_μB": {"La": 0.11}}, "ground_state": {"method": "r²SCAN", "program": "dft", "energy_above_hull_meV_per_atom": 95, "band_gap_eV": 0.0, "magnetic_order": "ferromagnetic", "kind_of_order_is_decided_in_this_method": false}, "notes_on_the_results": {"notes": ["Neither spin has a gap at the Fermi level in HSE06.", "The remaining notes are on the crystal's structure and ground state.", "The magnetic order is undecided, since a rougher run with opposed spins, which are slight within the atomic spheres, ended near or below parallel spins and wasn't followed up."]}, "run_times": {"this_property": ["HSE06 single point with band energies (9 atoms, 108 k-points, bands at 14 k-points, spin-polarised): 39 s on 16 vCPUs (AMD EPYC)."]}}